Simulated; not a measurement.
{"formula": "VO2", "space_group": "C2/m", "property": "shifts of the vibrations at Γ with pressure", "method": {"name": "harmonic modes at Γ, from force constants by displacements in r²SCAN+U, in cells with 2% less and more volume, with the shape and atoms relaxed, in the same magnetic order", "program": "The DFT code, with our own scripts for the modes and their slopes", "known_error": "In our only test on a metal, Sb, the slope was nearly twice the measured one, while in 14 insulators without moments, half of 62 measured slopes, all under 10 cm⁻¹ per GPa, were met within 0.4."}, "notes": ["A Grüneisen parameter is −d ln ν/d ln V, and a slope is that times the frequency over the bulk modulus, both at zero pressure and 0 K.", "In our tests, two codes' Grüneisen parameters differed by up to 0.15 for lines above 170 cm⁻¹, and mostly by up to 0.4 for those from 90 to 150, and none under 90 was compared. For a line near 90 cm⁻¹ that pressure softens fast, they were −5.9 and −4.4.", "The magnetic order lowers the symmetry, and so splits some lines. Their means are given.", "The cell's angles change too, so the axes' changes needn't add up to the volume's.", "The k-points can move a metal's low modes far: in our tests a denser mesh raised one by half in one metal, and made a large imaginary one real in another.", "Wavevectors q are in the reciprocal axes of the conventional cell.", "The remaining notes are on the crystal's structure and ground state.", "A real form can lie above another if it is made at high pressure or temperature. DFT can also misrank two forms, as r²SCAN puts rutile above anatase, and hcp Co above bcc.", "r²SCAN+U can choose the wrong magnetic order, or give one to a crystal that really has none.", "A U can give moments to a compound with one d electron that really has none, as it does the metal SrVO₃, and VO₂, whose ions really pair."], "caution": "Some of these results are doubtful; see the notes after them.", "values": {"highest_mode_slope_cm-1_per_GPa": 0.7, "highest_mode_gruneisen_parameter": 0.13, "least_gruneisen_parameter_of_modes_from_50_cm-1": -0.62, "modes": [{"frequency_cm-1": 116, "symmetry": "Bg", "allowed_in": "Raman", "gruneisen_parameter": -0.3, "slope_cm-1_per_GPa": -0.2, "kinetic_energy_and_motion": "V 95%"}, {"frequency_cm-1": 152, "symmetry": "Au", "allowed_in": "infrared", "gruneisen_parameter": 1.2, "slope_cm-1_per_GPa": 1.0, "kinetic_energy_and_motion": "V 92%"}, {"frequency_cm-1": 152, "symmetry": "Ag", "allowed_in": "Raman", "gruneisen_parameter": 1.9, "slope_cm-1_per_GPa": 1.7, "kinetic_energy_and_motion": "V 73%, O 27%"}, {"frequency_cm-1": 175, "symmetry": "Ag", "allowed_in": "Raman", "gruneisen_parameter": -0.26, "slope_cm-1_per_GPa": -0.3, "kinetic_energy_and_motion": "O 71%, V 29%"}, {"frequency_cm-1": 178, "symmetry": "Bg", "allowed_in": "Raman", "gruneisen_parameter": 1.18, "slope_cm-1_per_GPa": 1.2, "kinetic_energy_and_motion": "V 72%, O 28%"}, {"frequency_cm-1": 205, "symmetry": "Ag", "allowed_in": "Raman", "gruneisen_parameter": 1.32, "slope_cm-1_per_GPa": 1.6, "kinetic_energy_and_motion": "V 67%, O 33%"}, {"frequency_cm-1": 235, "symmetry": "Bu", "allowed_in": "infrared", "gruneisen_parameter": 1.22, "slope_cm-1_per_GPa": 1.6, "kinetic_energy_and_motion": "O 63%, V 37%"}, {"frequency_cm-1": 263, "symmetry": "Bu", "allowed_in": "infrared", "gruneisen_parameter": 1.42, "slope_cm-1_per_GPa": 2.1, "kinetic_energy_and_motion": "O 92%"}, {"frequency_cm-1": 268, "symmetry": "Bg", "allowed_in": "Raman", "gruneisen_parameter": -0.5, "slope_cm-1_per_GPa": -0.8, "kinetic_energy_and_motion": "O 95%"}, {"frequency_cm-1": 274, "symmetry": "Au", "allowed_in": "infrared", "gruneisen_parameter": -0.62, "slope_cm-1_per_GPa": -1.0, "kinetic_energy_and_motion": "O 94%"}, {"frequency_cm-1": 296, "symmetry": "Ag", "allowed_in": "Raman", "gruneisen_parameter": 1.3, "slope_cm-1_per_GPa": 2.2, "kinetic_energy_and_motion": "O 51%, V 49%"}, {"frequency_cm-1": 298, "symmetry": "Bu", "allowed_in": "infrared", "gruneisen_parameter": 2.41, "slope_cm-1_per_GPa": 4.1, "kinetic_energy_and_motion": "O 53%, V 47%"}, {"frequency_cm-1": 321, "symmetry": "Bg", "allowed_in": "Raman", "gruneisen_parameter": -0.3, "slope_cm-1_per_GPa": -0.6, "kinetic_energy_and_motion": "O 87%"}, {"frequency_cm-1": 325, "symmetry": "Bu", "allowed_in": "infrared", "gruneisen_parameter": 0.35, "slope_cm-1_per_GPa": 0.7, "kinetic_energy_and_motion": "O 74%, V 26%"}, {"frequency_cm-1": 334, "symmetry": "Ag", "allowed_in": "Raman", "gruneisen_parameter": 1.41, "slope_cm-1_per_GPa": 2.7, "kinetic_energy_and_motion": "O 76%, V 24%"}, {"frequency_cm-1": 347, "symmetry": "Bu", "allowed_in": "infrared", "gruneisen_parameter": 2.03, "slope_cm-1_per_GPa": 4.0, "kinetic_energy_and_motion": "O 68%, V 32%"}, {"frequency_cm-1": 352, "symmetry": "Au", "allowed_in": "infrared", "gruneisen_parameter": -0.44, "slope_cm-1_per_GPa": -0.9, "kinetic_energy_and_motion": "O 82%, V 18%"}, {"frequency_cm-1": 382, "symmetry": "Bu", "allowed_in": "infrared", "gruneisen_parameter": 1.38, "slope_cm-1_per_GPa": 3.0, "kinetic_energy_and_motion": "V 58%, O 42%"}, {"frequency_cm-1": 391, "symmetry": "Ag", "allowed_in": "Raman", "gruneisen_parameter": 1.05, "slope_cm-1_per_GPa": 2.4, "kinetic_energy_and_motion": "O 79%, V 21%"}, {"frequency_cm-1": 406, "symmetry": "Ag", "allowed_in": "Raman", "gruneisen_parameter": 1.33, "slope_cm-1_per_GPa": 3.1, "kinetic_energy_and_motion": "O 66%, V 34%"}, {"frequency_cm-1": 437, "symmetry": "Ag", "allowed_in": "Raman", "gruneisen_parameter": 0.87, "slope_cm-1_per_GPa": 2.2, "kinetic_energy_and_motion": "O 73%, V 27%"}, {"frequency_cm-1": 455, "symmetry": "Bu", "allowed_in": "infrared", "gruneisen_parameter": 1.13, "slope_cm-1_per_GPa": 3.0, "kinetic_energy_and_motion": "O 97%"}, {"frequency_cm-1": 470, "symmetry": "Bu", "allowed_in": "infrared", "gruneisen_parameter": 0.66, "slope_cm-1_per_GPa": 1.8, "kinetic_energy_and_motion": "O 69%, V 31%; stretches V–O"}, {"frequency_cm-1": 488, "symmetry": "Ag", "allowed_in": "Raman", "gruneisen_parameter": 0.73, "slope_cm-1_per_GPa": 2.0, "kinetic_energy_and_motion": "O 55%, V 45%"}, {"frequency_cm-1": 489, "symmetry": "Au", "allowed_in": "infrared", "gruneisen_parameter": 2.53, "slope_cm-1_per_GPa": 7.1, "kinetic_energy_and_motion": "O 83%, V 17%; stretches V–O"}, {"frequency_cm-1": 500, "symmetry": "Bg", "allowed_in": "Raman", "gruneisen_parameter": 2.44, "slope_cm-1_per_GPa": 7.0, "kinetic_energy_and_motion": "O 89%; stretches V–O"}, {"frequency_cm-1": 521, "symmetry": "Ag", "allowed_in": "Raman", "gruneisen_parameter": 0.95, "slope_cm-1_per_GPa": 2.8, "kinetic_energy_and_motion": "O 95%; stretches V–O"}, {"frequency_cm-1": 557, "symmetry": "Bu", "allowed_in": "infrared", "gruneisen_parameter": 2.49, "slope_cm-1_per_GPa": 8.0, "kinetic_energy_and_motion": "O 89%; stretches V–O"}, {"frequency_cm-1": 602, "symmetry": "Au", "allowed_in": "infrared", "gruneisen_parameter": 1.5, "slope_cm-1_per_GPa": 5.2, "kinetic_energy_and_motion": "O 95%; stretches V–O"}, {"frequency_cm-1": 621, "symmetry": "Ag", "allowed_in": "Raman", "gruneisen_parameter": 2.08, "slope_cm-1_per_GPa": 7.4, "kinetic_energy_and_motion": "O 98%; stretches V–O"}, {"frequency_cm-1": 657, "symmetry": "Bg", "allowed_in": "Raman", "gruneisen_parameter": 1.64, "slope_cm-1_per_GPa": 6.2, "kinetic_energy_and_motion": "O 96%; stretches V–O"}, {"frequency_cm-1": 879, "symmetry": "Bu", "allowed_in": "infrared", "gruneisen_parameter": 0.13, "slope_cm-1_per_GPa": 0.7, "kinetic_energy_and_motion": "O 76%, V 24%; stretches V–O"}, {"frequency_cm-1": 914, "symmetry": "Ag", "allowed_in": "Raman", "gruneisen_parameter": 0.13, "slope_cm-1_per_GPa": 0.7, "kinetic_energy_and_motion": "O 74%, V 26%; stretches V–O"}], "bulk_modulus_GPa": 174, "percent_change_of_axes_for_1_percent_of_volume": {"a": 0.29, "b": 0.21, "c": 0.44}}, "measured": ["Measured on VO2 (C2/m): bulk modulus 129.1 GPa (nanostructure, X-ray diffraction in a diamond anvil cell)."], "structure": {"cell": {"a": 12.042, "b": 3.653, "c": 6.475, "beta": 106.49}, "sites": [["V", "4i", 0.1015, 0, 0.1848], ["V", "4i", 0.1923, 0, 0.7672], ["O", "4i", 0.0604, 0, 0.8724], ["O", "4i", 0.1337, 0, 0.5066], ["O", "4i", 0.2691, 0, 0.1581], ["O", "4i", 0.3623, 0, 0.7895]], "relaxed_in": "r²SCAN+U (U = 1 eV on V)", "starting_structure": "a measured one from the Crystallography Open Database"}, "ground_state": {"method": "r²SCAN+U", "program": "dft", "energy_above_hull_meV_per_atom": 8, "magnetic_order": "ferromagnetic"}, "notes_on_the_results": {"notes": ["If it's really a metal, free electrons largely hide the infrared lines.", "Its harmonic spectrum, by frozen waves, has a mode of 119i cm⁻¹ at q = (3/4, 1/4, −1/2), so the crystal may distort at 0 K, and all of this is for the undistorted structure. r²SCAN can invent an imaginary mode in a magnetic metal: in our test it gave a stable ferromagnet (hcp Co) a large one, in two programs.", "The remaining notes are on the crystal's structure and ground state.", "The crystal lies 8 meV per atom above another structure of this formula, one from our own calculations in space group P2_1/c.", "The crystal comes out as a metal with its U, which suits insulators: a U favours moments, and an order of charges or orbitals that would open a gap can be missed."]}, "run_times": {"this_property": ["r²SCAN+U relaxation in a fixed cell, 9 runs (12 atoms, 756 k-points, spin-polarised): from 73 s (4 steps) to 2.8 min (5 steps) on 16 vCPUs (AMD EPYC), summing to 18 min.", "r²SCAN+U finite-difference Γ-point phonons with their ground state, 3 runs (12 atoms, 756 k-points, spin-polarised): 61 to 70 min each on 16 vCPUs (AMD EPYC), summing to 3.2 h.", "Together these used 57 vCPU-hours."]}}